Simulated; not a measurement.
{"formula": "YSc5Pt6", "space_group": "Cmmm", "property": "electric field gradients and quadrupole couplings", "method": {"name": "r²SCAN", "program": "dft", "known_error": "These runs use's own PAW data, which differ from the ground state's."}, "notes": ["The gradients are for atoms at rest. Vzz is the tensor's principal value of largest size. A coupling is the size of eQVzz/h, for the isotope's tabulated quadrupole moment Q (Stone, IAEA, INDC(NDS)-0833, 2021). A site's number counts its element's sites in the structure's order.", "Spin–orbit coupling is left out, which can move the gradients at and beside Pt. In our tests it moved some heavy elements' by next to nothing, and Bi's in Bi₂Se₃ by over half."], "caution": "Some of these results are doubtful; see the notes after them.", "structure": {"cell": {"a": 4.684, "b": 14.135, "c": 6.636}, "sites": [["Y", "2a", 0, 0, 0], ["Sc", "2d", 0, 0, 0.5], ["Sc", "4i", 0, 0.3317, 0], ["Sc", "4j", 0, 0.3339, 0.5], ["Pt", "4l", 0, 0.5, 0.267], ["Pt", "8n", 0, 0.1732, 0.2539]], "relaxed_in": "r²SCAN", "starting_structure": "a calculated one from the Alexandria database"}, "values": {"sites": {"Y": {"Vzz_1e21_V_per_m2": -0.29, "asymmetry": 0.83}, "Sc1": {"Vzz_1e21_V_per_m2": -1.53, "asymmetry": 0.25, "isotope": "45Sc", "quadrupole_coupling_size_MHz": 8.16, "highest_NQR_line_MHz": 1.74}, "Sc2": {"Vzz_1e21_V_per_m2": -0.4, "asymmetry": 0.19, "isotope": "45Sc", "quadrupole_coupling_size_MHz": 2.15, "highest_NQR_line_MHz": 0.46}, "Sc3": {"Vzz_1e21_V_per_m2": -0.48, "asymmetry": 0.51, "isotope": "45Sc", "quadrupole_coupling_size_MHz": 2.57, "highest_NQR_line_MHz": 0.536}, "Pt1": {"Vzz_1e21_V_per_m2": 6.63, "asymmetry": 0.12, "Vzz_axis": "along a"}, "Pt2": {"Vzz_1e21_V_per_m2": 4.45, "asymmetry": 0.27, "Vzz_axis": "along its bonds to Sc and Y"}}}, "ground_state": {"method": "r²SCAN", "program": "dft", "energy_above_hull_meV_per_atom": 42, "magnetic_order": "none"}, "notes_on_the_results": {"notes": ["At Pt2, a coarser mesh of k-points changes the gradient by 8%.", "By Löwdin's projections in the DFT code, Pt1's d orbitals hold 9.06 electrons, and dxy + dx²−y² − (dxz + dyz)/2 − dz² is +0.01, with z along the axis of Vzz; Pt2's d orbitals hold 9.05 electrons, and dxy + dx²−y² − (dxz + dyz)/2 − dz² is 0.00, with z along the axis of Vzz. These counts move charge from anions to cations, so they compare only between sites with like neighbours, and to about 0.03 electron. A positive imbalance makes Vzz more positive, but uneven p orbitals, which aren't counted, often outweigh it.", "The gradient at Pt1 and Pt2 is what is left of large parts that cancel.", "At Y, Sc1, Sc2 and Sc3, a coarser mesh of k-points may change the gradient by up to a quarter, or by 0.04 × 10²¹ V/m² where it is small.", "We haven't compared a gradient at Pt1 and Pt2 with measurement, so the known error doesn't cover it.", "Where the asymmetry is near 1, Vzz's sign and axis say little."]}, "run_times": {"this_property": ["r²SCAN single point with electric field gradients (12 atoms, 900 k-points): 2.4 min on 4 vCPUs (Intel Xeon).", "r²SCAN single point with electric field gradients on a coarser k-mesh as a check (12 atoms, 432 k-points): 42 s on 4 vCPUs (Intel Xeon).", "r²SCAN single point (12 atoms, 432 k-points): 18 s on 16 vCPUs (AMD EPYC).", "Together these used 17 vCPU-minutes."]}}